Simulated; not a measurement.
{"formula": "Sn3Ge", "space_group": "P-4m2", "property": "dilute substitutional solute", "of": {"solute": "As"}, "method": {"name": "r²SCAN supercell, relaxed in a fixed cell and corrected for its strain", "program": "dft", "known_error": "In pure non-magnetic metals, plain r²SCAN missed 22 measured heats of solution by 0.13 eV on average and up to 0.5, 32 changes of volume by 0.6 Å³ and up to 3.8, with transition metals' the worst, and 18 bindings with a vacancy by 0.07 eV and up to 0.2, and all three heats at saturation were 0.3 to 0.7 eV too high; no compound was checked."}, "notes": ["One atom of As took the place of one of Sn or Ge in a supercell of 48 atoms that repeats every 11.9 Å, and the atoms were relaxed in the fixed cell. Each of three unlike sites was calculated.", "No site between the atoms was calculated. Each relaxation kept its starting symmetry, so a lower form with less would have been missed. Zero-point motion and the entropy of vibrations are left out.", "An element's sites are numbered in the order in which the structure lists them.", "The values leave out spin–orbit coupling.", "The remaining notes are on the crystal's structure and ground state.", "r²SCAN puts grey tin, the reference for Sn, about 0.1 eV per atom too far below white tin, the metal (against the real difference in Mehl et al., arXiv:2010.07168). So a metal's formation energy can be about 0.1 eV too high for each Sn atom, as our fit to measured intermetallics also finds, with a wide scatter. That changes its energy above the hull only where elemental Sn is a competing phase."], "values": {"replaces": "Sn", "site": ["Sn", "1a", 0, 0, 0], "heat_of_solution_from_its_element_eV": 0.15, "chemical_potential_of_the_replaced_atom_for_that_heat_from_its_element_eV": 0.0, "heat_of_solution_at_saturation_eV": 0.3, "change_of_volume_Å3_per_solute_atom": -4.6}, "structure": {"cell": {"a": 4.486, "c": 6.37}, "sites": [["Sn", "1a", 0, 0, 0], ["Sn", "2g", 0, 0.5, 0.266], ["Ge", "1c", 0.5, 0.5, 0.5]], "relaxed_in": "r²SCAN", "starting_structure": "an ordered model of a disordered alloy, made by putting other elements into a structure from the Materials Project or the Crystallography Open Database and relaxing it with the learned potential PET-OMat"}, "ground_state": {"method": "r²SCAN", "program": "dft", "energy_above_hull_meV_per_atom": 40, "magnetic_order": "none"}, "notes_on_the_results": {"notes": ["Its heat of solution on Sn1 is 0.15 eV, counted from black As (space group Cmce, not its usual form). That is for the growth of the host that favours the solute most, with a chemical potential, counted from the element at 0 K, of 0.00 eV for Sn, in equilibrium with elemental Ge. It would be 0.15 eV on Ge and 0.44 eV on Sn2, in the growth that favours each. At saturation the heat on Sn1 is 0.30 eV, with chemical potentials, counted from the elements at 0 K, of −0.15 eV for As and 0.00 eV for Sn, in equilibrium with elemental Ge and solid SnAs (structure by analogy). That heat depends on how stable solid SnAs really is, for which only a predicted structure was used. The higher that is, the less dissolves. The host lies 40 meV per atom above its competing phases, which set the chemical potentials. Its own atoms' are on average that much higher, and one element's may be several times that, which would shift the heats.", "Relaxing moves the nearest atoms: 4 Sn by 0.08 Å inwards on average. By the cell's stress and the host's bulk modulus, each atom of As would shrink the crystal by 4.6 Å³, or 14% of a mean atom's volume. No moment was put on the solute."]}, "run_times": {"this_property": ["Choice of a supercell: 3 s on 16 vCPUs (Intel Xeon).", "r²SCAN single point, 6 runs: from 22 s (4 atoms, 1,152 k-points) to 5.0 min (48 atoms, 96 k-points) on 16 vCPUs (AMD EPYC), summing to 13 min.", "r²SCAN relaxation in a fixed cell, 6 runs (48 atoms, 12 k-points): from 45 s (4 steps) to 81 s (6 steps) on 16 vCPUs (AMD EPYC), summing to 6.1 min.", "Together these used 5.2 vCPU-hours.", "Its runs, timed or not, include those on the perfect crystal, but not any shared ones behind its elements' energies and its competing phases."]}}